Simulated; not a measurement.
{"formula": "CoAsP", "space_group": "P2_1", "property": "spin–orbit splittings at the band edges", "method": {"name": "r²SCAN with spin–orbit coupling", "program": "dft", "known_error": "In our tests on 11 semiconductors with no atom heavier than tellurium, r²SCAN's split-off energies were typically 5% under the measured ones (in Carrier and Wei, arXiv:cond-mat/0403409), while its gaps are usually too narrow, and its spin splittings have had only one test against measurement (Sakano et al., arXiv:1205.3005)."}, "notes": ["The bands, and so the gap, were made self-consistent with spin–orbit coupling, with no atom moved.", "Coordinates of k are in the reciprocal axes of the conventional cell.", "The remaining notes are on the crystal's structure and ground state.", "r²SCAN puts the magnetic metals Cr, Fe and Co too low in energy beside many of their compounds, so one that has been made can seem unstable, most of all where that element is among its competing phases."], "caution": "The crystal's structure or ground state is in some doubt; see the notes after the results.", "structure": {"cell": {"a": 5.711, "b": 5.685, "c": 5.768, "beta": 115.26}, "sites": [["Co", "2a", 0.2199, 0, 0.4739], ["Co", "2a", 0.2375, 0.5028, 0.9556], ["As", "2a", 0.1601, 0.8756, 0.0712], ["As", "2a", 0.342, 0.3761, 0.3869], ["P", "2a", 0.1568, 0.6385, 0.5752], ["P", "2a", 0.3467, 0.1347, 0.8811]], "relaxed_in": "r²SCAN", "starting_structure": "a calculated one from the Alexandria database"}, "values": {"r²SCAN_gap_without_the_coupling_eV": 0.38, "r²SCAN_gap_with_the_coupling_eV": 0.37, "valence_top_at": "near k = (0.18, 0.01, 0.33)", "conduction_bottom_at": "zone-boundary point k = (0.5, 0, 0)", "valence_spin_splitting_meV": 37, "conduction_spin_splitting_meV": 0, "conduction_spin_splitting_coefficient_α_eV_Å": "under 0.05"}, "ground_state": {"method": "r²SCAN", "program": "dft", "energy_above_hull_meV_per_atom": 30, "magnetic_order": "none"}, "notes_on_the_results": {"notes": ["Without the coupling, neither edge is a threefold level that lies clear of the other bands, so no split-off energy is given.", "Spins at the valence edge: the band's two branches lie 37 meV apart, with their spins roughly along [1 0 0]. The edge is a valley away from the k-points at which time reversal makes them meet, so it has no linear coefficient. Of such points the band comes nearest to the edge at the zone-boundary point k = (0.5, 0, 0), 20 meV lower, near which its branches part by 2αk, with α of 0.10 eV Å along [3 0 −1] and next to nothing across it.", "Spins at the conduction edge: the band's two branches lie within 1 meV of each other. Near the zone-boundary point k = (0.5, 0, 0) they have no splitting that is linear in k, or one with a coefficient under 0.05 eV Å. The fit gives about 0.034, which is too small to be resolved here.", "The remaining notes are on the crystal's structure and ground state.", "The crystal lies 30 meV per atom above another structure of this formula, one from Alexandria in space group P2_1/c.", "In r²SCAN, a gap as narrow as this crystal's is often half the real one, or less."]}, "run_times": {"this_property": ["r²SCAN+SOC single point with band energies (12 atoms, 96 k-points, with a search for the band edges over many further k-points): 55 s on 16 vCPUs (AMD EPYC)."]}}